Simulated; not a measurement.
{"formula": "Y4AsS2", "space_group": "C2/m", "property": "orbital make-up of the electronic states", "method": {"name": "r²SCAN, with Löwdin's projections of the states", "program": "our DFT code", "known_error": "In our tests on 61 crystals, our DFT code and VASP agreed within 0.05 eV on a centre and 1 point on a share nine times in ten, but another choice of orbitals often changes a share by 10 to 60% of itself, and typically moves a centre by 0.1 eV, or by 0.3 for an early metal's d and 0.7 for a metal's p."}, "notes": ["Our DFT code projects the states on free atoms' orbitals, made orthogonal by Löwdin's method, and our own script averages over energy, so counts and shares are approximate.", "A shell's centre is the mean energy of the middle 80% of its filled states, over all its element's atoms, and its marks are the means around their 10% and 90% points. Its count includes its share of the bonds, so a formally empty shell has one too.", "Energies are from the Fermi level, and states are counted down to −17 eV. A shell may have gaps between its marks, so its centre is a mean and needn't be a level. Weight in a distant band can pull a mark far out, and the centre too.", "Densities of states are of both spins, and are converged to about 5%, except beside narrow peaks and in dips. Those at the Fermi level are averaged over about 0.1 eV, so beside a steep edge they take in its tail.", "The rest of the states lies in shells that aren't named, such as most elements' outer s, or in no orbital, as between the atoms. Most metals' empty p shells aren't projected on, so their neighbours' counts and shares take in part of that weight.", "The d shell of Y is wide enough to take in part of the neighbours' states, so its weight in the filled states and at the Fermi level can be too high."], "values": {"filled_shells": {"Y 4d": {"electrons_per_atom": 2.1, "centre_eV": -2.65, "lower_mark_eV": null, "upper_mark_eV": -0.3}, "As 4s": {"electrons_per_atom": 1.5, "centre_eV": -11.17, "lower_mark_eV": -11.3, "upper_mark_eV": -10.3}, "As 4p": {"electrons_per_atom": 3.8, "centre_eV": -3.02, "lower_mark_eV": -4.4, "upper_mark_eV": -2.1}, "S 3p": {"electrons_per_atom": 4.6, "centre_eV": -5.16, "lower_mark_eV": -6.0, "upper_mark_eV": -4.0}}, "states_at_the_fermi_level_per_eV_per_atom": 0.45, "mean_states_per_eV_per_atom_in_ranges_from_the_fermi_level": {"−1.5 to 0 eV": 0.48, "−0.3 to 0 eV": 0.54, "0 to 0.3 eV": 0.35, "0 to 1.5 eV": 0.52}, "shares_at_the_fermi_level_percent": {"Y 4d": 82, "As 4p": 4, "S 3p": 3, "the rest": 11}, "states_at_the_fermi_level_per_eV_per_atom_of_its_element": {"Y 4d": 0.64, "As 4s": 0.002, "As 4p": 0.12, "S 3p": 0.05}}, "structure": {"cell": {"a": 14.789, "b": 3.927, "c": 6.675, "beta": 116.34}, "sites": [["Y", "4i", 0.1255, 0, 0.4595], ["Y", "4i", 0.3713, 0, 0.0339], ["As", "2a", 0, 0, 0], ["S", "4i", 0.2575, 0, 0.2621]], "relaxed_in": "r²SCAN", "starting_structure": "a calculated one from the Alexandria database"}, "ground_state": {"method": "r²SCAN", "program": "our DFT code", "energy_above_hull_meV_per_atom": 111, "magnetic_order": "none"}, "notes_on_the_results": {"notes": ["Part of Y 4d lies far down, among the s bands, which pull its lower mark down to −8.9 eV, so that isn't given as a value.", "Within 1.5 eV of the Fermi level the density of states, per eV and atom and averaged over about 0.1 eV, is highest (0.82) at −0.50 eV. It stays above half of that from −1.03 to +0.03 eV. Within 1.5 eV of the Fermi level it is lowest (0.008) at the lower end of that range."]}, "run_times": {"this_property": ["Our DFT code, r²SCAN single point with density of states (7 atoms, 600 k-points, 3,179-point k-mesh for the density of states): 69 s on 16 vCPUs (Intel Xeon)."]}}